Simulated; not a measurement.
{"formula": "KEuGeS4", "space_group": "P2_1", "property": "the optical frequencies, with the atoms that move in each", "method": {"name": "lattice dynamics at Γ, starting from the crystal as relaxed in revPBE+D3", "program": "our DFT code", "run_in": "revPBE+D3", "as_run": ["Our DFT code calculated the vibrations at Γ by perturbation theory in revPBE+D3, for the relaxed crystal, in its magnetic order."], "in_general": "The harmonic frequencies at the zone centre of the primitive cell are calculated in the ground state's own method and magnetic order, for a metal or an insulator. They leave out the longitudinal shift, anharmonicity and the rest of the zone, so they can't show that a crystal is stable. Against 15 or more crystals' measurements, r²SCAN's and HSE06's highest frequency was typically 2 or 3% off, more if soft. Our DFT code gives the force constants, or VASP the forces on displaced atoms, from which our own scripts take them. The scripts impose the crystal's symmetry and the acoustic sum rule, and find the modes.", "caveats": ["The ground state's runs didn't search the filling of the open d or f shell, so a state of lower energy, perhaps with a gap, may have been missed."]}, "notes": ["Our DFT code calculated the vibrations at Γ by perturbation theory in revPBE+D3, for the relaxed crystal, in its magnetic order."], "structure": {"cell": {"a": 6.587, "b": 6.409, "c": 8.671, "beta": 108.74}, "sites": [["K", "2a", 0.2286, 0, 0.4363], ["Eu", "2a", 0.265, 0.9759, 0.9436], ["Ge", "2a", 0.2822, 0.5092, 0.1847], ["S", "2a", 0.079, 0.5487, 0.9265], ["S", "2a", 0.0903, 0.5131, 0.3493], ["S", "2a", 0.467, 0.2585, 0.7692], ["S", "2a", 0.4978, 0.2324, 0.2204]], "relaxed_in": "revPBE+D3", "starting_structure": "a measured one from the Crystallography Open Database"}, "values": {"lowest_optical_vibration_at_Γ_in_cm⁻¹": 64, "highest_vibration_at_Γ_without_the_longitudinal_shift_in_cm⁻¹": 406}, "notes_on_the_results": {"notes": ["Optical vibrations at Γ in cm⁻¹, each with the element that has the largest share of its kinetic energy: 64 (44% Eu), 66 (42% Eu), 68 (30% S), 69 (41% Eu), 74 (58% Eu), 78 (77% K), 83 (37% Eu), 89 (43% S), 99 (59% K), 106 (38% Eu), 107 (35% S), 120 (40% S), 125 (46% S), 128 (49% S), 130 (40% S), 136 (59% K), 136 (47% K), 141 (64% S), 143 (86% S), 166 (85% S), 173 (90% S), 177 (88% S), 185 (89% S), 191 (90% S), 200 (92% S), 212 (83% S), 212 (92% S), 218 (81% S), 225 (85% S), 229 (92% S), 232 (93% S), 358 (71% S), 359 (72% S), 362 (96% S), 364 (95% S), 380 (69% S), 382 (73% S), 403 (66% S), 406 (67% S).", "Each element's frequency in cm⁻¹, if one of its atoms moved in every primitive cell, all in step, with the other atoms held, as a root mean square over sites and directions: K 106, Eu 101, Ge 238 and S 240. The root mean square of all the frequencies at Γ, with the three acoustic ones as zero, is 210 cm⁻¹."]}, "run_times": {"this_calculation": ["Our DFT code, revPBE+D3 DFPT Γ-point phonons with their ground state (14 atoms, 240 k-points, spin-polarised): 73 min on 16 vCPUs (AMD EPYC)."]}}